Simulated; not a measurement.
{"formula": "Hf4InGaP2", "space_group": "P-6m2", "property": "electric field gradients and quadrupole couplings", "method": {"name": "r²SCAN", "program": "dft", "known_error": "In our tests on 74 crystals, 83 quadrupole couplings of various elements lay typically 10% from the measured ones, and within 25% four times in five, though small ones can be far off."}, "notes": ["The gradients are for atoms at rest. Vzz is the tensor's principal value of largest size. A coupling is the size of eQVzz/h, for the isotope's tabulated quadrupole moment Q (Stone, IAEA, INDC(NDS)-0833, 2021). A site's number counts its element's sites in the structure's order.", "Spin–orbit coupling is left out, which can move the gradients at and beside Hf and In. In our tests it moved some heavy elements' by next to nothing, and Bi's in Bi₂Se₃ by over half."], "caution": "Some of these results are doubtful; see the notes after them.", "values": {"sites": {"Hf1": {"Vzz_1e21_V_per_m2": -1.61, "asymmetry": 0.0, "isotope": "177Hf", "quadrupole_coupling_size_MHz": 132, "highest_NQR_line_MHz": 28.2}, "Hf2": {"Vzz_1e21_V_per_m2": 2.72, "asymmetry": 0.0, "isotope": "177Hf", "quadrupole_coupling_size_MHz": 222, "highest_NQR_line_MHz": 47.5}, "In": {"Vzz_1e21_V_per_m2": -21.9, "asymmetry": 0.0, "isotope": "115In", "quadrupole_coupling_size_MHz": 408, "highest_NQR_line_MHz": 68.0}, "Ga": {"Vzz_1e21_V_per_m2": -12.9, "asymmetry": 0.0, "Vzz_axis": "along c", "isotope": "69Ga", "quadrupole_coupling_size_MHz": 53.3, "highest_NQR_line_MHz": 26.6}, "P": {"Vzz_1e21_V_per_m2": 0.69, "asymmetry": 0.0}}}, "structure": {"cell": {"a": 3.549, "c": 14.499}, "sites": [["Hf", "2g", 0, 0, 0.3626], ["Hf", "2h", "1/3", "2/3", 0.1589], ["In", "1a", 0, 0, 0], ["Ga", "1d", "1/3", "2/3", 0.5], ["P", "2i", "2/3", "1/3", 0.2602]], "relaxed_in": "r²SCAN", "starting_structure": "a calculated one from the Open Quantum Materials Database"}, "ground_state": {"method": "r²SCAN", "program": "dft", "energy_above_hull_meV_per_atom": 70, "magnetic_order": "none"}, "notes_on_the_results": {"notes": ["By Löwdin's projections, Ga's p orbital along the axis of Vzz holds 1.01 electrons, and the two across it 0.67 each on average. These counts move charge from anions to cations, so they compare only between sites with like neighbours, and to about 0.03 electron. In our tests such counts followed large changes of a gradient, but not always those of about 10%.", "At Hf1, Hf2, In and P, a coarser mesh of k-points may change the gradient by up to a quarter, or by 0.04 × 10²¹ V/m² where it is small."]}, "run_times": {"this_property": ["r²SCAN single point with electric field gradients (8 atoms, 3,174 k-points): 25 s on 16 vCPUs (AMD EPYC).", "r²SCAN single point with electric field gradients (8 atoms, 1,620 k-points): 35 s on 4 vCPUs (AMD EPYC).", "r²SCAN single point (8 atoms, 784 k-points): 42 s on 4 vCPUs (AMD EPYC).", "Together these used 12 vCPU-minutes."]}}